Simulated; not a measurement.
{"formula": "Au2PdSn", "space_group": "P4/mmm", "property": "Mössbauer parameters", "of": {"nucleus": "119Sn"}, "method": {"name": "r²SCAN", "program": "dft", "known_error": "In our tests its isomer shifts missed 27 measured ones by 0.12 mm/s on average, and its splittings were typically a quarter off, and too large for tin(II)."}, "notes": ["The parameters are for atoms at rest. Velocities are for the γ ray of 23.87 keV. The splitting has the sign of eQVzz, for the excited level's tabulated quadrupole moment Q of −132 mb (Stone, IAEA, INDC(NDS)-0833, 2021).", "The isomer shift is against CaSnO₃ or SnO₂, from the density at the nucleus by a straight line that is fitted to the measured shifts of 27 sites. How well it ranks similar crystals hasn't been tested.", "Spin–orbit coupling is left out, which can move the gradients at and beside Au and Sn. In our tests it moved some heavy elements' by next to nothing, and Bi's in Bi₂Se₃ by over half."], "structure": {"cell": {"a": 4.078, "c": 4.289}, "sites": [["Au", "2e", 0, 0.5, 0.5], ["Pd", "1a", 0, 0, 0], ["Sn", "1c", 0.5, 0.5, 0]], "relaxed_in": "r²SCAN", "starting_structure": "a calculated one from the Alexandria database"}, "values": {"sites": {"Sn": {"isomer_shift_mm_per_s": 1.81, "quadrupole_splitting_mm_per_s": -0.35, "Vzz_1e21_V_per_m2": 4.2, "asymmetry": 0, "Vzz_axis": "along c"}}}, "ground_state": {"method": "r²SCAN", "program": "dft", "energy_above_hull_meV_per_atom": 101, "magnetic_order": "none"}, "notes_on_the_results": {"notes": ["By Löwdin's projections, Sn's valence shell holds 1.55 s and 2.83 p electrons, of which the p orbital along the axis of Vzz holds 0.96 electrons, and the two across it 0.93 each on average. These counts move charge from anions to cations, so they compare only between sites with like neighbours, and to about 0.03 electron. In our tests an imbalance of under 0.2 electron followed the gradient poorly. In a few test crystals an s electron was worth about +3.6 mm/s of shift, and a p electron −0.4."]}, "run_times": {"this_property": ["r²SCAN single point with electric field gradients (4 atoms, 14,112 k-points): 34 s on 16 vCPUs (Intel Xeon).", "r²SCAN single point with electric field gradients (4 atoms, 5,200 k-points): 29 s on 4 vCPUs (Intel Xeon).", "r²SCAN single point (4 atoms, 2,816 k-points): 30 s on 4 vCPUs (Intel Xeon).", "Together these used 13 vCPU-minutes."]}}